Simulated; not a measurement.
{"formula": "MgGa2GeN4", "space_group": "I-42m", "property": "point defect", "of": {"defect": "Al on Ge's site"}, "method": {"name": "r²SCAN supercell at one k-point, searched from several starting structures in PBEsol, relaxed in VASP, given its energies by single points in our DFT code, corrected for its size, and set against HSE06's band edges", "program": "VASP 6.6.1 for the supercells' structures, with our DFT code for their energies, our DFT code for the band edges and the permittivity, and pydefect 0.10.1 for the correction", "known_error": "Twenty-four acceptors' levels were 0.26 eV from measured ones on average, and mostly too deep, and localised holes were up to 0.8 eV too deep; formation energies were 0.5 eV off for Schottky and Frenkel pairs, nearly all in halides, and a like calculation of neutral oxygen vacancies was 0.8 eV off. All those tests but the oxygen vacancies' had VASP's energies for the supercells, and not our DFT code's. The cells weren't relaxed again in our DFT code, which would usually change the energies only slightly. A capture's relaxation and emission peak are more sensitive to that."}, "notes": ["Charges from +1 to −1 were calculated, in a supercell of 80 atoms whose images lie 9.9 Å apart. There, at one mean-value k-point, away from Γ, VASP relaxed nine defect structures with PBEsol, and then, with r²SCAN, the best at each charge that the defect held. A relaxation stops, often at its first step in the second functional, once it is predicted to gain under 4 meV more in the first or 8 meV in the second, and that gain is counted. One that runs out of steps may have up to 50 meV left. The size correction (after Kumagai and Oba) uses a static permittivity of 9.1 to 9.7 by axis.", "The remaining notes are on the crystal's structure and ground state.", "The gap in r²SCAN is typically 20 to 30% too narrow, by our tests."], "caution": "Some of these results are doubtful; see the notes after them.", "values": {"host_band_gap_eV": 3.43, "stable_charges": null, "transition_levels": [{"charges": "0/-1", "above_valence_band_eV": null, "below_conduction_band_eV": null}], "formation_energy_with_fermi_level_at_valence_band_top_eV": {"+1": null, "0": 1.89, "-1": 2.68}, "formation_energy_with_fermi_level_in_mid_gap_eV": 0.96, "growth_for_these_energies": {"favours_the_defect": "most", "chemical_potentials_from_elements_at_0_K_eV": {"Al": -2.23, "Ge": -0.03}, "in_equilibrium_with": ["the phases into which the crystal would decompose, in its place", "N₂ gas at 1000 K and 1 bar", "solid MgGeN₂ from the Materials Project", "solid AlN from the Materials Project", "solid Mg₃N₂ from the Materials Project"]}, "unpaired_electrons": {"0": 1, "-1": 0}, "capture_of_a_carrier": {"charge_before": 0, "captures": "electron", "zero_phonon_line_eV": 2.64, "relaxation_energy_eV": 0.56, "mean_phonon_energy_meV": 65, "huang_rhys_factor": 8.6, "classical_barrier_to_nonradiative_capture_eV": 1.92, "emission_peak_if_radiative_eV": 2.08, "emission_width_at_300_K_eV": 0.49}}, "structure": {"cell": {"a": 4.574, "c": 8.815}, "sites": [["Mg", "2a", 0, 0, 0], ["Ga", "4d", 0, 0.5, 0.25], ["Ge", "2b", 0, 0, 0.5], ["N", "8i", 0.2319, 0.2319, 0.3742]], "relaxed_in": "r²SCAN", "starting_structure": "a calculated one from the Alexandria database"}, "ground_state": {"method": "r²SCAN", "program": "our DFT code", "energy_above_hull_meV_per_atom": 24, "magnetic_order": "none"}, "notes_on_the_results": {"notes": ["Aligned by the mean electrostatic potential, HSE06's valence-band top lies 0.57 eV below r²SCAN's, and its conduction-band bottom 0.24 eV above r²SCAN's, whose gap is 2.62 eV with the supercell's settings. Unless it is said below, a deep level stays put while those edges move, so its depth changes by that edge's shift.", "The formation energies and levels are from single points in our DFT code with r²SCAN, at the same k-point, on the structures that VASP relaxed: the perfect cell's and the defect's at charges of +1, 0 and −1, and also as the trapped hole distorts it. The elements' energies are our DFT code's too, as the chemical potentials are. The structures, the spins, the orbitals that decide which states count and the relaxation that follows a capture are VASP's. So are r²SCAN's own gap and band edges above.", "At the level (0/−1) the hole is localised on a pair of N that were 3.01 Å apart. Its energy is taken from the orbital that it empties, in the distorted cell with that orbital filled, since r²SCAN would spread it out, and moves with the valence-band top from r²SCAN to HSE06. It isn't known whether the defect can turn positive, since no starting structure put a second hole into the first one's distortion.", "At a charge of −1, it has 4 N at 1.87 Å, where Ge had 4 N at 1.87 Å. At a charge of 0 the defect has the localised hole. It is shared by two N, which close from 3.01 to 2.83 Å and hold 34% of its orbital each.", "At a charge of +1 it or the atoms near it can rearrange, but the best such structure that was found didn't come out stable: it has 4 N at 1.79 to 1.88 Å, where Ge had 4 N at 1.87 Å, and lies 0.3 Å off the site, and 2 N atoms have moved 0.7 Å off their sites, and two N have formed a bond of 1.68 Å.", "These energies put the crystal 24 meV per atom above its competing phases of other formulas, which is within the functional's error, so it is taken as level with them, which narrows the chemical potentials' range or fixes them.", "At a charge of 0 the defect can capture an electron from the conduction-band bottom, which frees 2.64 eV. The atoms then move, by 1.3 amu^½ Å in mass-weighted distance, and give 0.56 eV to phonons, so the emission peaks at 2.08 eV. Of that relaxation, 0.17 eV is the correction for the cell's size, mostly for the ions' polarisation beyond it. The motion and its forces are only those within the cell. By the forces that set off that motion, the phonons' mean energy is 65 meV, and so the Huang–Rhys factor is 8.6. That makes the band 0.45 eV wide at half its height in the cold, and 0.49 eV at 300 K. The two states' parabolas cross 1.9 eV up, which is the classical barrier to capture without light. Any error in HSE06's gap passes into these energies. Stiff modes rule the phonons' mean energy, so the Huang–Rhys factor is a lower bound. In our tests in GaN, this method's emission peaks were 0.15 to 0.9 eV too low.", "N₂ is taken as no richer than at 1000 K and 1 bar, and all else is at 0 K. With the Fermi level less than 0.75 eV below the conduction-band bottom its energy is below zero, so it would form until it had pushed the Fermi level back.", "Only the nearest neighbours are listed, so longer bonds may be left out. HSE06 often makes so wide a gap too narrow, by a few tenths of an eV or, in the widest, by over 2 eV, so levels may lie further from one edge or both than is given, and one just inside the true gap may be missed. The edges' error also passes into the formation energies of charged states, and of those with a shallow or localised carrier.", "With two or more holes, this defect may have a lower structure than the search found, since the atoms around it can then bond or move in more ways than were tried. So the values that this is likeliest to change aren't given, and the others are for the structures that were found."]}, "run_times": {"this_property": ["Our DFT code, r²SCAN single point, 6 runs: from 6 s (8 atoms, 5×5×5 k-mesh) to 2.6 min (80 atoms, 1 k-point, spin-polarised) on 4 vCPUs, summing to 6.7 min.", "Our DFT code, HSE06 single point with band energies (8 atoms, 5×5×5 k-mesh, bands at 1 k-point): 22 s on 16 vCPUs (AMD EPYC).", "Our DFT code, r²SCAN single point with band energies, 2 runs (8 atoms, 245 k-points): 7 s (bands at 4 k-points) and 14 s (bands at 20 k-points) on 4 vCPUs.", "Our DFT code, r²SCAN DFPT Γ-point phonons, permittivity and Born charges with their ground state (8 atoms, 147 k-points, further k-points of its own for the field's response): 18 s on 16 vCPUs (AMD EPYC).", "pydefect, finite-size charge corrections, 12 runs: 2 to 4 s each on 4 vCPUs (AMD EPYC), summing to 30 s.", "Its runs, timed or not, include those on the perfect crystal, and any on an element, but not those behind its hull of competing phases."]}}